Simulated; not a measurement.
{"formula": "Bi4V2O11", "space_group": "P1", "property": "spin–orbit splittings at the band edges", "method": {"name": "r²SCAN with spin–orbit coupling", "program": "dft", "known_error": "In our tests on 11 semiconductors with no atom heavier than tellurium, r²SCAN's split-off energies were typically 5% under the measured ones (in Carrier and Wei, arXiv:cond-mat/0403409), while its gaps are usually too narrow, and its spin splittings have had only one test against measurement (Sakano et al., arXiv:1205.3005)."}, "notes": ["The bands, and so the gap, were made self-consistent with spin–orbit coupling, with no atom moved.", "Coordinates of k are in the reciprocal axes of the conventional cell.", "The remaining notes are on the crystal's structure and ground state.", "Without spin–orbit coupling, a wide gap in r²SCAN+rVV10 of an oxide of Bi is typically within about 10% of the measured edge of absorption.", "With spin–orbit coupling a gap in r²SCAN+rVV10 is usually too narrow, so it needn't be nearer the real one than the gap without."], "caution": "The crystal's structure or ground state is in some doubt; see the notes after the results.", "values": {"r²SCAN_gap_without_the_coupling_eV": 3.11, "r²SCAN_gap_with_the_coupling_eV": 2.87, "valence_top_at": "near k = (0.04, 0.04, 0.04)", "conduction_bottom_at": "near k = (−0.23, 0.38, 0.15)", "valence_spin_splitting_meV": 13, "valence_spin_splitting_coefficient_α_eV_Å": 0.15, "conduction_spin_splitting_meV": 390}, "structure": {"cell": {"a": 5.659, "b": 6.787, "c": 8.321, "alpha": 76.63, "beta": 75.5, "gamma": 70.26}, "sites": [["Bi", "1a", 0, 0, 0], ["Bi", "1a", 0.0741, 0.427, 0.6459], ["Bi", "1a", 0.5796, 0.6027, 0.3316], ["Bi", "1a", 0.9051, 1.0035, 0.5284], ["V", "1a", 0.4448, 0.145, 0.2817], ["V", "1a", 0.5812, 0.8212, 0.8935], ["O", "1a", 0.2194, 0.7032, 0.5038], ["O", "1a", 0.1744, 0.0972, 0.2695], ["O", "1a", 0.3436, 0.7154, 1.0073], ["O", "1a", 0.4022, 0.2945, 0.4386], ["O", "1a", 0.4412, 0.0792, 0.8541], ["O", "1a", 0.5897, 0.2585, 0.1034], ["O", "1a", 0.7405, 0.7337, 0.7027], ["O", "1a", 0.6668, 0.9008, 0.3368], ["O", "1a", 0.8039, 0.7672, 0.0218], ["O", "1a", 0.8366, 0.4193, 0.4925], ["O", "1a", 1.0222, 0.0617, 0.7351]], "relaxed_in": "r²SCAN+rVV10", "starting_structure": "a calculated one from the Alexandria database"}, "ground_state": {"method": "r²SCAN+rVV10", "program": "dft", "energy_above_hull_meV_per_atom": 100, "magnetic_order": "none"}, "notes_on_the_results": {"notes": ["Without the coupling, neither edge is a threefold level that lies clear of the other bands, so no split-off energy is given.", "Spins at the valence edge: the band's two branches lie 13 meV apart. The edge lies 0.055 Å⁻¹ from Γ, where time reversal makes them meet, and 2.7 meV higher than the band there. Near Γ they part by 2αk, with a linear coefficient α of 0.15 eV Å roughly along [1 3 0], under 0.05 roughly along [3 −2 1], and next to nothing at right angles to both. The spins keep mostly to one axis, roughly along [3 −1 0]. Their component along it makes up 90% of their squared length, with each direction of k weighted by its splitting squared. Rashba's pattern makes up 70% of the spins' squared length, with the same weights.", "Spins at the conduction edge: the next level's spin isn't opposed to the edge's. The edge and the nearest level with an opposed spin lie 394 meV apart, with their spins roughly along [1 3 −3]. The edge is a valley away from the k-points at which time reversal makes them meet, so it has no linear coefficient. Of such points the band comes nearest to the edge at the zone-boundary point k = (0.5, 0.5, 0.5), 64 meV higher, near which its branches part by 2αk, with α of 0.42 eV Å along [2 3 0], 0.17 along [3 −2 0], and 0.06 at right angles to both.", "The remaining notes are on the crystal's structure and ground state.", "The crystal's relaxation moved far from the starting structure.", "The crystal's strongest bonds, judged by their lengths, formed layers before its relaxation, and now form a three-dimensional network.", "By learned potentials' estimate, a mixture with Bi₃VO₇ (from OQMD, space group P-1), which is large and not calculated here, lies about 7 meV per atom below the lowest calculated mixture of competing phases. That is too little for an estimate to count, so the energy above the hull may be too low. The estimate rests on a structure that a learned potential relaxed, and DFT didn't.", "Another structure of this formula, one from the Materials Project in space group P2_1/c, lies 100 meV per atom below the crystal."]}, "run_times": {"this_property": ["r²SCAN single point (17 atoms, 32 k-points): 23 s on 4 vCPUs (Intel Xeon).", "r²SCAN single point (17 atoms, 140 k-points): 17 s on 16 vCPUs (AMD EPYC).", "r²SCAN single point with band energies, 2 runs (17 atoms, 32 k-points): 8 s (bands at 45 k-points) and 16 s (bands at 129 k-points) on 16 vCPUs (AMD EPYC).", "r²SCAN single point with band energies (17 atoms, 32 k-points, bands at 15 k-points): 43 s on 4 vCPUs (Intel Xeon).", "r²SCAN+SOC single point with band energies (17 atoms, 32 k-points, with a search for the band edges over many further k-points): 2.7 min on 16 vCPUs (Intel Xeon).", "Together these used 58 vCPU-minutes."]}}